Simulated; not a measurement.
{"formula": "Mg3Rh2In2", "space_group": "R-3m", "property": "relaxed structure and formation energy", "method": {"name": "r²SCAN", "program": "dft", "known_error": "On alloys and other crystals with few anions or none in our tests, it missed measured formation enthalpies by 0.05 eV per atom and volumes by 1.5% on average. Its competing phases and elements may have used any of our builds. Put on one zero, their energies agreed within 0.13 meV per atom in nine of ten, but about one magnetic run in fifty ended in another state."}, "notes": ["A learned potential took the relaxation's first steps, and DFT finished it. No distortion of lower symmetry was looked for, except any that an order of spins or orbitals brings, so the crystal may be unstable against one.", "The hull is built from a list of measured and predicted phases of these elements, in the same method. Most of those were relaxed by a learned potential and then loosely by DFT, which in a few left the potential's cell as it was.", "In our tests the cohesive energies of 22 transition metals missed by 0.4 eV per atom on average, and a compound carries its elements' errors in proportion.", "The states at the Fermi level are averaged over about 0.1 eV.", "A label such as Mg1 counts that element's sites, in the structure's order.", "The formation energy is relative to hcp Mg, fcc Rh and tetragonal In.", "Our list of phases has no other structure of this formula, so none was compared."], "structure": {"cell": {"a": 4.614, "c": 20.898}, "sites": [["Mg", "3a", 0, 0, 0], ["Mg", "6c", 0, 0, 0.1385], ["Rh", "6c", 0, 0, 0.2681], ["In", "6c", 0, 0, 0.4037]], "relaxed_in": "r²SCAN", "before_relaxation": {"source": "a calculated one from the Open Quantum Materials Database", "space_group": "R-3m", "cell": {"a": 4.646, "c": 20.916}, "sites": [["Mg", "3a", 0, 0, 0], ["Mg", "6c", 0, 0, 0.1395], ["Rh", "6c", 0, 0, 0.2692], ["In", "6c", 0, 0, 0.406]]}}, "values": {"formation_energy_eV_per_atom": -0.445, "energy_above_hull_meV_per_atom": 20, "cohesive_energy_eV_per_atom": 3.42, "band_gap_eV": 0.0, "states_at_fermi_level_per_eV_per_atom": 0.43, "unenhanced_sommerfeld_coefficient_mJ_per_K2_per_mol_of_atoms": 1.02, "density_g_per_cm3": 6.57, "volume_Å3_per_atom": 18.35, "magnetic_order": "none", "dimensions_of_bonding": 3, "is_polar": false, "nearest_neighbours_Å": {"Rh–In": 2.67, "Mg–Rh": 2.71, "Mg–Mg": 2.89}, "neighbours": {"Mg1": "2 Mg at 2.89 Å, 6 Rh at 2.99 Å and 6 In at 3.04 Å", "Mg2": "4 Rh (1 at 2.71 and 3 at 3.07 Å), 4 Mg (1 at 2.89 and 3 at 2.91 Å) and 3 In at 3.02 Å", "Rh": "4 In (3 at 2.67 and 1 at 2.83 Å) and 7 Mg (1 at 2.71, 3 at 2.99 and 3 at 3.07 Å)", "In": "4 Rh (3 at 2.67 and 1 at 2.83 Å) and 6 Mg (3 at 3.02 and 3 at 3.04 Å)"}, "shortest_distances_of_other_pairs_Å": {"Rh–Rh": 3.81, "In–In": 3.97}, "lowest_mixture_of_other_formulas": [{"formula": "MgRhIn", "space_group": "P4_2/mmc", "share_of_atoms": 0.643, "formation_energy_eV_per_atom": -0.513, "structure_is_from": "Alexandria"}, {"formula": "Mg3RhIn", "space_group": "Cmcm", "share_of_atoms": 0.357, "formation_energy_eV_per_atom": -0.377, "structure_is_by_analogy": true}], "energy_above_that_mixture_meV_per_atom": 20}, "notes_on_the_results": {"notes": ["No lower state came from starting with parallel or opposed spins."]}, "run_times": {"relaxation_and_ground_state": ["The learned potential PET-MAD, first guess at the structure, which DFT may not use (7 atoms): 11 s on 4 vCPUs (Intel Xeon).", "r²SCAN single point, 8 runs: from 6 s (7 atoms, 256 k-points, light settings) to 16 s (14 atoms, 128 k-points, spin-polarised, light settings) on 4 vCPUs (AMD EPYC), summing to 93 s.", "r²SCAN single point, 2 runs (14 atoms, 128 k-points, spin-polarised, light settings): 8 to 9 s each on 16 vCPUs (AMD EPYC).", "r²SCAN relaxation (7 atoms, 320 k-points, 6 steps): 19 s on 4 vCPUs (AMD EPYC).", "r²SCAN single point with band energies (7 atoms, 392 k-points, bands at 168 k-points): 20 s on 4 vCPUs (AMD EPYC).", "Together these used 14 vCPU-minutes."]}}